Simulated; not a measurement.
{"formula": "Y3NiSn7", "space_group": "Amm2", "property": "relaxed structure and formation energy", "method": {"name": "r²SCAN", "program": "dft", "known_error": "On alloys and other crystals with few anions or none in our tests, it missed measured formation enthalpies by 0.05 eV per atom and volumes by 1.5% on average. Its competing phases and elements may have used any of our builds. Put on one zero, their energies agreed within 0.13 meV per atom in nine of ten, but about one magnetic run in fifty ended in another state."}, "notes": ["A learned potential took the relaxation's first steps, and DFT finished it. No distortion of lower symmetry was looked for, except any that an order of spins or orbitals brings, so the crystal may be unstable against one.", "The values with spin–orbit coupling rest on a further run, with no atom moved. All the others leave it out.", "The hull is built from a list of measured and predicted phases of these elements, in the same method. Most of those were relaxed by a learned potential and then loosely by DFT, which in a few left the potential's cell as it was.", "In our tests the cohesive energies of 22 transition metals missed by 0.4 eV per atom on average, and a compound carries its elements' errors in proportion.", "The states at the Fermi level are averaged over about 0.1 eV.", "A label such as Y1 counts that element's sites, in the structure's order.", "The formation energy is relative to hcp Y (ferromagnetic in r²SCAN, unlike the real metal; the moments lower that metal by about 40 meV per Y atom), ferromagnetic fcc Ni and grey Sn.", "Our list of phases has no other structure of this formula, so none was compared.", "r²SCAN puts grey tin, the reference for Sn, about 0.1 eV per atom too far below white tin, the metal (against the real difference in Mehl et al., arXiv:2010.07168). So a metal's formation energy can be about 0.1 eV too high for each Sn atom, as our fit to measured intermetallics also finds, with a wide scatter. That changes its energy above the hull only where elemental Sn is a competing phase."], "structure": {"cell": {"a": 4.49, "b": 4.466, "c": 26.874}, "sites": [["Y", "2a", 0, 0, 0], ["Y", "2a", 0, 0, 0.372], ["Y", "2b", 0.5, 0, 0.6861], ["Ni", "2b", 0.5, 0, 0.5559], ["Sn", "2a", 0, 0, 0.1877], ["Sn", "2a", 0, 0, 0.5961], ["Sn", "2a", 0, 0, 0.7811], ["Sn", "2b", 0.5, 0, 0.0961], ["Sn", "2b", 0.5, 0, 0.2815], ["Sn", "2b", 0.5, 0, 0.4646], ["Sn", "2b", 0.5, 0, 0.8945]], "relaxed_in": "r²SCAN", "before_relaxation": {"source": "a guess, made by putting other elements into another crystal's structure, and relaxing or resizing it with learned potentials", "space_group": "Amm2", "cell": {"a": 4.486, "b": 4.463, "c": 27.067}, "sites": [["Y", "2a", 0, 0, 0], ["Y", "2a", 0, 0, 0.372], ["Y", "2b", 0.5, 0, 0.6857], ["Ni", "2b", 0.5, 0, 0.5555], ["Sn", "2a", 0, 0, 0.1891], ["Sn", "2a", 0, 0, 0.5964], ["Sn", "2a", 0, 0, 0.7806], ["Sn", "2b", 0.5, 0, 0.0967], ["Sn", "2b", 0.5, 0, 0.2813], ["Sn", "2b", 0.5, 0, 0.4648], ["Sn", "2b", 0.5, 0, 0.8956]]}}, "values": {"formation_energy_eV_per_atom": -0.528, "energy_above_hull_meV_per_atom": 43, "cohesive_energy_eV_per_atom": 4.15, "band_gap_eV": 0.0, "states_at_fermi_level_per_eV_per_atom": 0.38, "unenhanced_sommerfeld_coefficient_mJ_per_K2_per_mol_of_atoms": 0.9, "density_g_per_cm3": 7.13, "volume_Å3_per_atom": 24.5, "magnetic_order": "none", "formation_energy_with_spin_orbit_eV_per_atom": -0.528, "band_gap_with_spin_orbit_eV": 0.0, "states_at_fermi_level_with_spin_orbit_per_eV_per_atom": 0.39, "dimensions_of_bonding": 3, "is_polar": true, "nearest_neighbours_Å": {"Ni–Sn": 2.45, "Sn–Sn": 2.92, "Y–Sn": 3.17}, "neighbours": {"Y1": "10 Sn at 3.31 to 3.62 Å and 4 Ni at 3.50 Å", "Y2": "10 Sn (4 at 3.22, 4 at 3.31 and 2 at 3.35 Å)", "Y3": "12 Sn at 3.17 to 3.40 Å", "Ni": "5 Sn (1 at 2.45, 2 at 2.48 and 2 at 2.49 Å) and 5 Y at 3.50 Å", "Sn1": "4 Y at 3.17 Å and 8 Sn at 3.32 to 3.38 Å [cuboctahedron]", "Sn2 and Sn4": "2 Ni at 2.48 to 2.49 Å (128 to 129° apart), 6 Sn at 3.17 to 3.33 Å and 4 Y at 3.29 to 3.42 Å", "Sn3 and Sn5": "6 Sn at 3.17 to 3.38 Å and 4 Y at 3.31 to 3.40 Å", "Sn6": "1 Ni at 2.45 Å, 2 Sn at 2.92 Å and 6 Y (4 at 3.31 and 2 at 3.35 Å)", "Sn7": "2 Sn at 2.92 Å (100° apart) and 6 Y (4 at 3.22 and 2 at 3.62 Å)"}, "lowest_mixture_of_other_formulas": [{"formula": "YSn2", "space_group": "Cmcm", "share_of_atoms": 0.409, "formation_energy_eV_per_atom": -0.639, "structure_is_from": "the Materials Project"}, {"formula": "Y2NiSn6", "space_group": "Cmmm", "share_of_atoms": 0.409, "formation_energy_eV_per_atom": -0.489, "structure_is_by_analogy": true}, {"formula": "YNiSn2", "space_group": "Pnma", "share_of_atoms": 0.182, "formation_energy_eV_per_atom": -0.6, "structure_is_from": "the Materials Project"}], "energy_above_that_mixture_meV_per_atom": 43}, "notes_on_the_results": {"notes": ["The relaxed crystal is itself among the listed phases, one built by analogy with a form of Nd₃NiSn₇.", "No lower state came from starting with parallel spins."]}, "run_times": {"relaxation_and_ground_state": ["The learned potential PET-OMat, first guess at the structure, which DFT may not use (11 atoms): 10 s on 4 vCPUs (AMD EPYC).", "r²SCAN single point, 4 runs (11 atoms): from 18 s (120 k-points, light settings) to 37 s (120 k-points, spin-polarised, light settings) on 4 vCPUs (AMD EPYC), summing to 1.8 min.", "r²SCAN single point (11 atoms, 432 k-points): 17 s on 16 vCPUs (AMD EPYC).", "r²SCAN relaxation (11 atoms, 243 k-points, 5 steps): 22 s on 16 vCPUs (AMD EPYC).", "r²SCAN single point with band energies (11 atoms, 243 k-points, bands at 182 k-points): 27 s on 16 vCPUs (AMD EPYC).", "r²SCAN single point with density of states (11 atoms, 100 k-points, 800-point k-mesh for the density of states): 18 s on 16 vCPUs (AMD EPYC).", "r²SCAN+SOC single point with density of states (11 atoms, 100 k-points, 800-point k-mesh for the density of states): 52 s on 16 vCPUs (AMD EPYC).", "Together these used 44 vCPU-minutes."]}}